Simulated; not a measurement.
{"material": "TiB", "space_group": "Pnma (62)", "method": "Plane-wave PAW DFT in our DFT code, on a perfect, fully ordered crystal, which may really be disordered, or stable only at another pressure or temperature. The main method, r²SCAN, relaxed it at 0 K within its space group, and searched its primitive cell for a lower electronic or magnetic state. Its Fermi surface is in r²SCAN, PBEsol, LAK (the meta-GGA of Lebeda, Aschebrock and Kümmel) and HSE06, all from that structure and any moments, with no further search. Spin–orbit coupling is left out unless it's named. The interpolated bands were cut into sheets at a row of energies, for a thermal mean at 295 K, and Chambers's formula was summed over the electrons' semiclassical orbits on them, without magnetic breakdown. Except in any section on phonons, the scattering isn't calculated. Every state is assumed to have either the same mean free path λ or the same relaxation time, whose size then cancels from the weak-field Hall coefficient.", "definitions": "The Hall tensor R is that of E = (R B) × J, and is negative for electrons. Its mean is a third of its trace. The Hall density is 1/|eR|, from that mean, and counts the carriers only for a single round pocket. ρλ is the resistivity times an equal path, and its mean is that of the mean conductivity. The Hall mobility is the size of the mean R over the mean resistivity, so in an anisotropic metal it mixes directions. It's left out where the anisotropy is extreme, or puts it above the mobility for every choice of axes. The ballistic conductance is per area of the named plane. x lies along a, y in the plane of a and b, and z at right angles to both.", "tests": "Our tests, as shares of a Hall tensor's largest component (or of 0.5e-10 m³/C, if that is more), for assumed scattering: in the main method, finer meshes and sheets moved about 4,000 metals' tensors at 0 K by a median 0.3%, about one in 100 by over 10%, and the worst by 56%. Our own sum over the triangles stands in for the orbits where the usual sheets failed, where ρλ differs over tenfold between directions, or where the tensors at 0 and 295 K lie very far apart. In PBEsol, VASP with BoltzTraP2 repeated 131 cells of up to 8 atoms within a median 2.5% for equal paths and 5% for equal times, though a tenth were over about 20% off, and the worst 73%. The finer settings moved the mean transverse magnetoresistance at 100 T nm by a median 0.3% of itself and up to 20%, where it's over 0.001%. HSE06's k-mesh is twice as coarse as the others', and neither it nor the phonons' meshes were tested.", "lab_check": "Our Hall coefficients missed their lab check, which was fixed beforehand for equal paths. In 15 nonmagnetic compounds at room temperature, two of them silicides and none an aluminide, the main method's differed from the measured ones by a median 59%, with one sign wrong, and 5 of 14 elements' signs were wrong too. For equal times the compounds' differed by 57%, with no sign wrong. With the phonons' own scattering they differed by 39%, with no sign wrong, in the 14 that gave a value. Most of the measurements are of films or were read off figures, and three doubtful ones were left out. Other studies of three of our worst misses, which we looked for only afterwards, differ from those used by up to tenfold and lie nearer to ours, so these figures may overstate our errors up to twofold.", "series": ["The B–Ti system: Hall coefficients"], "doubts": ["Some of these results are doubtful; see the notes after them."], "with_the_phonons'_scattering": {"method": "The linearised Boltzmann equation was solved at 295 K, at each functional's own 0 K lattice and without spin–orbit coupling, with harmonic phonons and their couplings from density-functional perturbation theory. It leaves out thermal expansion, anharmonicity, defects and all other scattering. The mean free path is ρλ over the resistivity, averaged over three axes.", "by_method": {"r²SCAN": {"Hall_coefficient_1e-10_m3_C": {"field along a": 0.699, "field along b": 2.4, "field along c": 0.945, "mean": 1.35}, "resistivity_uohm_cm": {"along a": 24.5, "along b": 9.72, "along c": 21.3, "mean": 15.7}, "mean_free_path_nm": 6.97, "Hall_mobility_cm2_V_s": 8.6, "cell_lengths_A": [6.102, 3.047, 4.557]}}, "the_resistivity's_lab_check": "This method missed its lab check. At room temperature the main method differed from the measured phonon-limited resistivities of 10 compounds by a factor of 1.6 on average (7 too low). Studies of one compound can differ by 70%. It differed from 16 less certain values, most of which include defects' resistance, by a factor of 1.9 on average (15 too low)."}, "Hall_coefficient_at_295_K_for_assumed_scattering_1e-10_m3_C": {"r²SCAN": {"equal_mean_free_paths": {"field along a": 0.245, "field along b": 1.92, "field along c": 0.418, "mean": 0.859}, "equal_relaxation_times": {"field along a": 0.491, "field along b": 2.49, "field along c": 0.68, "mean": 1.22}}, "PBEsol": {"equal_mean_free_paths": {"field along a": 0.268, "field along b": 1.92, "field along c": 0.417, "mean": 0.87}, "equal_relaxation_times": {"field along a": 0.557, "field along b": 2.66, "field along c": 0.681, "mean": 1.3}}, "LAK": {"equal_mean_free_paths": {"field along a": 0.232, "field along b": 1.81, "field along c": 0.413, "mean": 0.819}, "equal_relaxation_times": {"field along a": 0.439, "field along b": 2.26, "field along c": 0.672, "mean": 1.12}}, "HSE06": {"equal_mean_free_paths": {"field along a": 0.197, "field along b": 1.76, "field along c": 0.379, "mean": 0.779}, "equal_relaxation_times": {"field along a": 0.277, "field along b": 2.2, "field along c": 0.525, "mean": 1.0}}}, "its_mean_for_equal_paths": {"sign": "All 4 methods with a value have it positive, though they share that assumption.", "range_across_methods_1e-10_m3_C": 0.091, "as_percent_of_their_mean_size": 11.0}, "from_that_mean": {"r²SCAN": {"sign": "as of holes", "Hall_density_1e22_per_cm3": 7.26, "Hall_density_per_atom": 0.77, "Hall_mobility_for_each_nm_of_path_cm2_V_s": 0.818}, "PBEsol": {"sign": "as of holes", "Hall_density_1e22_per_cm3": 7.18, "Hall_density_per_atom": 0.76, "Hall_mobility_for_each_nm_of_path_cm2_V_s": 0.832}, "LAK": {"sign": "as of holes", "Hall_density_1e22_per_cm3": 7.62, "Hall_density_per_atom": 0.807, "Hall_mobility_for_each_nm_of_path_cm2_V_s": 0.777}, "HSE06": {"sign": "as of holes", "Hall_density_1e22_per_cm3": 8.02, "Hall_density_per_atom": 0.849, "Hall_mobility_for_each_nm_of_path_cm2_V_s": 0.726}}, "by_band_in_r²SCAN_for_equal_paths": {"about": "The bands near the Fermi level, upwards in energy, but for those with next to no part. Two that a screw axis sticks together on a face of the zone count as one.", "bands": [{"percent_of_the_conductivity": 51.4, "part_of_the_mean_Hall_coefficient_1e-10_m3_C": 0.544}, {"percent_of_the_conductivity": 48.6, "part_of_the_mean_Hall_coefficient_1e-10_m3_C": 0.315}]}, "magnetoresistance": {"about": "The rise of the resistivity in a field, in % and to no finer than 0.001, for equal paths. It depends only on the field times the path. A mean is over fields and currents along x, y and z. These values have no lab check.", "transverse_mean": {"r²SCAN": {"100 T nm": 0.35, "1000 T nm": 18.0}, "PBEsol": {"100 T nm": 0.34, "1000 T nm": 18.0}, "LAK": {"100 T nm": 0.34, "1000 T nm": 18.0}, "HSE06": {"100 T nm": 0.37, "1000 T nm": 17.0}}, "longitudinal_mean": {"r²SCAN": {"100 T nm": 0.12, "1000 T nm": 5.7}, "PBEsol": {"100 T nm": 0.11, "1000 T nm": 5.5}, "LAK": {"100 T nm": 0.12, "1000 T nm": 5.8}, "HSE06": {"100 T nm": 0.13, "1000 T nm": 5.9}}, "in_r²SCAN_at_100_T_nm": {"field along x": {"current along x": 0.14, "current along y": 0.18, "current along z": 0.41}, "field along y": {"current along x": 0.43, "current along y": 0.037, "current along z": 0.44}, "field along z": {"current along x": 0.53, "current along y": 0.09, "current along z": 0.18}}}, "Fermi_surface": {"r²SCAN": {"rho_lambda_1e-16_ohm_m2": {"along a": 18.2, "along b": 6.01, "along c": 15.6, "mean": 10.5}, "mean_speed_1e5_m_s": 4.3, "ballistic_conductance_1e15_S_m2": {"(001)": 0.557, "(100)": 0.51, "(010)": 1.02, "(110)": 0.941, "(101)": 0.532, "(011)": 0.896, "(111)": 0.851}}, "PBEsol": {"rho_lambda_1e-16_ohm_m2": {"along a": 17.8, "along b": 6.0, "along c": 15.6, "mean": 10.4}, "mean_speed_1e5_m_s": 3.96, "ballistic_conductance_1e15_S_m2": {"(001)": 0.558, "(100)": 0.519, "(010)": 1.02, "(110)": 0.944, "(101)": 0.536, "(011)": 0.898, "(111)": 0.854}}, "LAK": {"rho_lambda_1e-16_ohm_m2": {"along a": 18.3, "along b": 6.04, "along c": 15.6, "mean": 10.5}, "mean_speed_1e5_m_s": 4.49, "ballistic_conductance_1e15_S_m2": {"(001)": 0.557, "(100)": 0.505, "(010)": 1.02, "(110)": 0.936, "(101)": 0.531, "(011)": 0.891, "(111)": 0.847}}, "HSE06": {"rho_lambda_1e-16_ohm_m2": {"along a": 19.6, "along b": 5.92, "along c": 16.7, "mean": 10.7}, "mean_speed_1e5_m_s": 5.49, "ballistic_conductance_1e15_S_m2": {"(001)": 0.529, "(100)": 0.48, "(010)": 1.02, "(110)": 0.939, "(101)": 0.505, "(011)": 0.893, "(111)": 0.845}}}, "at_0_K": {"Hall_coefficient_1e-10_m3_C": {"r²SCAN": {"equal_mean_free_paths": {"field along a": 0.236, "field along b": 2.01, "field along c": 0.42, "mean": 0.888}, "equal_relaxation_times": {"field along a": 0.497, "field along b": 2.53, "field along c": 0.688, "mean": 1.24}}}, "largest_change_of_a_component_with_finer_meshes_and_sheets_in_r²SCAN": {"equal_mean_free_paths": {"1e-10_m3_C": 0.003, "percent_of_the_largest_component": 0.2}, "equal_relaxation_times": {"1e-10_m3_C": 0.001, "percent_of_the_largest_component": 0.1}}}, "copper_calculated_likewise": {"Hall_coefficient_at_295_K_1e-10_m3_C": {"with_the_phonons'_scattering": {"r²SCAN": -0.399, "PBEsol": -0.389, "RPBE": -0.477}, "equal_mean_free_paths": {"r²SCAN": -0.357, "PBEsol": -0.358, "LAK": -0.35, "HSE06": -0.375}, "equal_relaxation_times": {"r²SCAN": -0.452, "PBEsol": -0.453, "LAK": -0.444, "HSE06": -0.472}}, "transverse_magnetoresistance_at_100_T_nm_percent": {"r²SCAN": 0.027, "PBEsol": 0.027, "LAK": 0.027, "HSE06": 0.028}}, "structure_in_r²SCAN": {"conventional_cell": {"lengths_A": [6.1024, 3.0475, 4.557], "angles_deg": [90.0, 90.0, 90.0]}, "primitive_vectors_A": [[6.1024, 0.0, 0.0], [0.0, 3.0475, 0.0], [0.0, 0.0, 4.557]], "fractional_sites": [["Ti", 0.1776, 0.25, 0.1225], ["Ti", 0.3224, 0.75, 0.6225], ["Ti", 0.8224, 0.75, 0.8775], ["Ti", 0.6776, 0.25, 0.3775], ["B", 0.03, 0.25, 0.5995], ["B", 0.47, 0.75, 0.0995], ["B", 0.97, 0.75, 0.4005], ["B", 0.53, 0.25, 0.9005]]}, "notes_on_the_results": {"doubts": ["In HSE06 the program warned of a possible lower state, with a gap or unpaired spins, though true metals can get that warning too. None was searched for.", "In r²SCAN its ρλ differs 3-fold between directions, so a polycrystal's Hall coefficient can lie far from this mean."]}, "run_times": ["r²SCAN relaxation of the crystal, with a search for lower electronic states, in our DFT code (8 atoms): 141 s on 32 vCPUs (AMD EPYC 9755).", "r²SCAN Fermi sheets at 295 K, with their orbits in a magnetic field, in our DFT code (8 atoms): 179 s on 16 vCPUs (Intel Xeon).", "r²SCAN Fermi sheets at 0 K, with their orbits in a magnetic field, in our DFT code, 2 runs (8 atoms): 33 to 67 s each on 16 vCPUs (Intel Xeon).", "PBEsol Fermi sheets at 295 K, with their orbits in a magnetic field, in our DFT code (8 atoms): 59 s on 16 vCPUs (AMD EPYC).", "LAK Fermi sheets at 295 K, with their orbits in a magnetic field, in our DFT code (8 atoms): 158 s on 16 vCPUs (Intel Xeon).", "HSE06 Fermi sheets at 295 K, with their orbits in a magnetic field, in our DFT code (8 atoms): 190 s on 16 vCPUs (Intel Xeon).", "r²SCAN phonons and their Hall coefficient, in our DFT code (8 atoms): 1,807 s on 32 vCPUs (AMD EPYC)."]}